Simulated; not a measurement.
{"subject": "Diffusion of one Ti adatom at a B step (with a triangular microfacet) of Ti(0001)", "series": ["Adatoms at a B step (with a triangular microfacet) of Ti(0001), in which the adatom changes", "Ti adatoms at a B step (with a triangular microfacet) of metals' close-packed faces, in which the substrate's metal changes", "Metals' own adatoms at a B step (with a triangular microfacet) of metals' close-packed faces, in which the metal changes"], "substrate": "The cell has Ti₁₀₈ and one adatom, in 8.70 × 20.62 Å at 90°, and is 25.3 Å high. It was cut from the hcp crystal (a = 2.901 Å in PBEsol, and r²SCAN+rVV10's c/a of 1.580), with close-packed rows along x, and its lowest 54 atoms are held. The slab is the vicinal (1 0 -1 8) face, whose straight steps have no kinks and lie only four or five rows apart. In PBEsol the slab's moments of over 0.3 μB are of both signs. The clean slab was relaxed in each semilocal method, also from one random shake, which found nothing lower by over 0.02 eV. No other reconstruction was tried, whatever the real face does.", "method": {"PBEsol": "Plane-wave PAW in the DFT code, with a cutoff of 420 eV (the middle of a smooth one), 4 × 2 k-points shifted off Γ, Gaussian smearing of 0.15 eV extrapolated to zero, and a dipole correction. Spin is collinear, with a free moment. Each site and saddle is converged to 0.03 eV/Å on DFT's own forces, and each saddle's DFT curvature along its path is negative or nearly zero, unless a doubt says otherwise. Forces had an SCF tolerance of 1e-6 eV an atom, which is looser than the default. Each energy had the default, and the program's search for lower electronic states. In a magnetic slab that search keeps the order of the slab's moments.", "r²SCAN+rVV10": "Converged in the same way at its own lattice constant (+0.9%), with a cutoff of 450 eV. PBEsol's points didn't give its barriers, so it had a search of its own, from those paths.", "RPBE": "Converged in the same way at its own lattice constant (+2.3%), with a cutoff of 420 eV. Its points began at PBEsol's, and it had no search of its own for other sites or paths.", "search": "The learned potential PET-MAD-S v1.6.0, corrected to this case's 43 PBEsol points, proposed the structures. From 21 unlike places it found 6 sites and traced 6 paths between sites, and 2 exchanges with one surface atom, of which DFT followed the lowest if it came within about 0.6 eV of the hops. Every energy here is DFT's, but which sites a saddle joins, and the stability of each point in other directions, rest on that corrected potential.", "left_out": "The energies have no zero-point or thermal part, and no spin–orbit coupling. The cell is neutral, and the surface has no defects but those named."}, "known_errors": ["Against 5 measured barriers along steps, r²SCAN+rVV10's median error is 35% (0.27 eV), and against 10 measured Ehrlich–Schwoebel barriers it is 0.15 eV (120% of their mean size), with 0.68 eV the worst. PBEsol's are 39% and 136%, and RPBE's 30% and 98%. Always guessing the median measured value would err by 18% and 0.05 eV (44%), so both miss our marks. It was noticed afterwards that one measured descent probably counts from a trap at the step's brink. Counted so, r²SCAN+rVV10's median error falls to 0.10 eV (85%), which still misses. Real steps have kinks, at which descent can be easier. On flat faces, mostly of metals, r²SCAN+rVV10's barriers have a median error of 26% against 87 measurements, which misses our mark of 20%.", "Against 26 measured adsorption energies of metal atoms, nearly all on metals, r²SCAN+rVV10's median error is 26% (0.53 eV; always guessing the measured median gives 15%), and it binds too strongly in 21. That misses our mark of 10%.", "A harder search from other starts, begun on another potential, was made for 7 random cases of this sort (1 slower one had not ended, and may do worse). It changed none of 27 barriers by over 0.03 eV, and 1 more had a value in only one of the searches. Rearranged structures are only met by chance, and it met one over 0.1 eV below the usual search's lowest in none of those cases.", "In 4 random cases at steps, one more layer with a finer k-mesh and more vacuum changed barriers by a mean of 0.02 eV (4% of their mean size) and at most 0.05 eV, and adsorption energies by a mean of 0.01 eV (1% or less of their mean size) and at most 0.01 eV. It changed one case's Ehrlich–Schwoebel barriers by more, from +0.09 to -0.06 eV by a hop, and from -0.07 to -0.16 by exchange. Wider terraces weren't tried. "], "meanings": "An adsorption energy is from the clean slab and the free atom, and is negative where the atom binds. The terrace's hop runs along the step, between the first and second rows behind the edge's own. A barrier for descending counts from the lowest site at the brink, or from the terrace's if the brink has none. An Ehrlich–Schwoebel barrier is the descent's saddle less that of the terrace's hop. In an exchange the adatom takes the place of an atom of the edge, and pushes it out to the step's foot. Exchange on the terrace and along the foot isn't covered, though on some (100) faces it is the terrace's easier move.", "doubts": ["Some of these results are doubtful; see the notes after them."], "energies_eV": {"barrier for hopping on the terrace": {"PBEsol": 0.067, "RPBE": 0.023}, "barrier for hopping along the step's foot": {"PBEsol": 0.322, "r²SCAN+rVV10": 0.201, "RPBE": 0.156}, "barrier for descending by a hop": {"PBEsol": 1.341, "r²SCAN+rVV10": 1.251, "RPBE": 1.27}, "Ehrlich–Schwoebel barrier, by a hop": {"PBEsol": 1.253, "RPBE": 1.13}, "barrier for descending by exchange": {"PBEsol": 0.35, "r²SCAN+rVV10": 0.469, "RPBE": 0.411}, "Ehrlich–Schwoebel barrier, by exchange": {"PBEsol": 0.262, "RPBE": 0.27}, "energy at the step's foot, from the terrace": {"PBEsol": -0.842}, "adsorption energy at the step's foot": {"PBEsol": -5.799, "r²SCAN+rVV10": -4.808, "RPBE": -4.656}}, "not_found": ["r²SCAN+rVV10 has no barrier for hopping on the terrace, as its search found no stable site or no path for that."], "agreement_between_methods": ["The barrier for hopping along the step's foot spans 0.166 eV among these 3 methods, or 73% of their mean size.", "The adsorption energy at the step's foot spans 1.143 eV among these 3 methods, or 22% of their mean size.", "Of descent by a hop and descent by exchange, descent by exchange is lower in PBEsol, r²SCAN+rVV10 and RPBE.", "They agree on the sign of each energy that more than one of them gives."], "rates_per_second": {"about": "At 25, 100, 250 and 400 °C, for crossing one copy of that saddle from the site that its barrier counts from, by transition-state theory with no tunnelling or recrossing. Every method takes PBEsol's prefactors, which treat the adatom alone, on a held slab, as a quantum harmonic oscillator. The prefactors haven't been checked against measurements, and an error of 0.1 eV in a barrier changes a rate 49-fold at 25 °C and 5.6-fold at 400 °C.", "hopping on the terrace": {"prefactor": "1.4e12, 1.4e12, 1.4e12, 1.4e12 (from vibrations of 1.7, 1.9 and 6.1 THz at the site, and 2.3 and 6.2 THz across the saddle)", "note": "The barrier is under 3 kT from 25 °C in PBEsol and RPBE. The motion is then no longer by separate hops, and the rate is only a scale.", "PBEsol": "1.0e11, 1.7e11, 3.1e11, 4.3e11", "RPBE": "5.6e11, 6.7e11, 8.3e11, 9.3e11", "fastest_over_slowest": "5.5, 3.9, 2.7, 2.1"}, "hopping along the step's foot": {"prefactor": "2.6e12, 2.6e12, 2.6e12, 2.6e12 (from vibrations of 2.2, 4.1 and 6.6 THz at the site, and 4.0 and 5.9 THz across the saddle)", "note": "The barrier is under 3 kT from 400 °C in RPBE. The motion is then no longer by separate hops, and the rate is only a scale.", "PBEsol": "9.4e6, 1.2e8, 2.0e9, 1.0e10", "r²SCAN+rVV10": "1.0e9, 5.0e9, 3.0e10, 8.1e10", "RPBE": "6.0e9, 2.0e10, 8.1e10, 1.8e11", "fastest_over_slowest": "6.4e2, 1.7e2, 40, 17"}, "descending by a hop": {"prefactor": "2.4e12, 2.4e12, 2.4e12, 2.4e12 (from vibrations of 1.9, 2.2 and 6.1 THz at the site, and 1.9 and 5.9 THz across the saddle)", "PBEsol": "5.2e-11, 1.9e-6, 2.9e-1, 2.2e2", "r²SCAN+rVV10": "1.7e-9, 3.1e-5, 2.1e0, 1.0e3", "RPBE": "8.2e-10, 1.7e-5, 1.4e0, 7.4e2", "fastest_over_slowest": "33, 16, 7.4, 4.7"}, "descending by exchange": {"prefactor": "1.4e12, 1.4e12, 1.4e12, 1.4e12 (assumed to be that for hopping on the terrace, so these rates may be tenfold off or more)", "PBEsol": "1.7e6, 2.6e7, 5.8e8, 3.3e9", "r²SCAN+rVV10": "1.6e4, 6.4e5, 4.2e7, 4.2e8", "RPBE": "1.6e5, 3.9e6, 1.5e8, 1.2e9", "fastest_over_slowest": "1.0e2, 40, 14, 7.8"}}, "sites_and_saddles_in_PBEsol": {"terrace site": {"nearest_neighbours_A": "1 Ti at 2.21", "distance_beyond_the_edge's_row_A": -4.61, "height_over_the_edge's_row_A": 1.99, "most_displaced_atom_of_the_slab": "Ti, by 0.34 Å", "adatom's_Hirshfeld_moment_muB_along_the_top_layer's": -1.06, "change_in_the_work_function_eV": -0.2, "atoms_around_the_adatom_A": "Ti 0.00 0.00 0.00; Ti 0.00 -0.04 -2.21; Ti -1.40 2.32 -1.34; Ti 1.40 2.32 -1.34; Ti -2.76 -0.08 -1.78; Ti 2.76 -0.08 -1.78; Ti 1.41 -2.61 -2.32; Ti -1.41 -2.61 -2.32"}, "saddle on the terrace": {"energy_over_the_terrace_site_eV": 0.067, "nearest_neighbours_A": "2 Ti at 2.51, 1 Ti at 2.98", "distance_beyond_the_edge's_row_A": -3.78, "height_over_the_edge's_row_A": 2.03, "most_displaced_atom_of_the_slab": "Ti, by 0.20 Å", "adatom's_Hirshfeld_moment_muB_along_the_top_layer's": -1.04, "change_in_the_work_function_eV": -0.23, "adatom's_rough_share_of_the_motion_along_the_path": 0.84, "atoms_around_the_adatom_A": "Ti 0.00 0.00 0.00; Ti 0.71 -0.81 -2.26; Ti -0.71 1.66 -1.74; Ti -2.03 -0.81 -2.03; Ti 2.11 1.56 -1.51; Ti 3.57 -0.85 -2.02; Ti -3.60 1.61 -1.43; Ti 0.78 4.00 -1.11"}, "site at the brink": {"energy_over_the_terrace_site_eV": -0.021, "nearest_neighbours_A": "1 Ti at 2.21", "distance_beyond_the_edge's_row_A": -2.0, "height_over_the_edge's_row_A": 1.91, "most_displaced_atom_of_the_slab": "Ti, by 0.39 Å", "adatom's_Hirshfeld_moment_muB_along_the_top_layer's": 1.05, "change_in_the_work_function_eV": -0.21, "atoms_around_the_adatom_A": "Ti 0.00 0.00 0.00; Ti 0.00 -0.12 -2.20; Ti 1.36 2.25 -1.35; Ti -1.36 2.25 -1.35; Ti 2.78 -0.04 -1.71; Ti -2.78 -0.04 -1.71; Ti 1.40 -2.64 -2.30; Ti -1.40 -2.64 -2.30"}, "saddle of the descent by a hop": {"energy_over_the_terrace_site_eV": 1.319, "nearest_neighbours_A": "1 Ti at 2.15", "distance_beyond_the_edge's_row_A": 0.64, "height_over_the_edge's_row_A": 1.4, "most_displaced_atom_of_the_slab": "Ti, by 0.63 Å", "adatom's_Hirshfeld_moment_muB_along_the_top_layer's": 0.91, "change_in_the_work_function_eV": -0.17, "adatom's_rough_share_of_the_motion_along_the_path": 0.89, "atoms_around_the_adatom_A": "Ti 0.00 0.00 0.00; Ti 0.00 -0.60 -2.06; Ti -2.71 -0.28 -1.39; Ti 2.71 -0.28 -1.39; Ti -1.48 -2.91 -1.85; Ti 1.48 -2.91 -1.85; Ti -1.62 0.89 -3.54; Ti 1.63 0.89 -3.54; Ti 0.00 3.04 -2.73"}, "saddle of the descent by exchange": {"energy_over_the_terrace_site_eV": 0.328, "nearest_neighbours_A": "1 Ti at 2.47, 2 Ti at 2.65", "distance_beyond_the_edge's_row_A": -1.05, "height_over_the_edge's_row_A": 1.52, "most_displaced_atom_of_the_slab": "Ti, by 0.77 Å", "adatom's_Hirshfeld_moment_muB_along_the_top_layer's": 0.91, "change_in_the_work_function_eV": -0.14, "adatom's_rough_share_of_the_motion_along_the_path": 0.13, "atoms_around_the_adatom_A": "Ti 0.00 0.00 0.00; Ti 0.00 2.14 -1.23; Ti 1.53 -1.34 -1.70; Ti -1.53 -1.34 -1.70; Ti -2.49 1.15 -1.22; Ti 2.50 1.15 -1.22; Ti 0.00 0.15 -3.28"}, "site at the step's foot": {"energy_over_the_terrace_site_eV": -0.842, "nearest_neighbours_A": "1 Ti at 2.39, 1 Ti at 2.56, 1 Ti at 2.78, 1 Ti at 2.79", "distance_beyond_the_edge's_row_A": 2.26, "height_over_the_edge's_row_A": -0.2, "most_displaced_atom_of_the_slab": "Ti, by 0.41 Å", "adatom's_Hirshfeld_moment_muB_along_the_top_layer's": -0.02, "change_in_the_work_function_eV": -0.03, "atoms_around_the_adatom_A": "Ti 0.00 0.00 0.00; Ti -0.01 1.44 -1.91; Ti -0.01 -2.55 -0.21; Ti 1.37 -1.12 -2.14; Ti -1.39 -1.12 -2.14; Ti 2.79 1.16 -1.51; Ti -2.81 1.16 -1.51; Ti 2.86 -2.21 -0.26; Ti -2.88 -2.21 -0.26; Ti 1.45 3.81 -1.00"}, "saddle along the step's foot": {"energy_over_the_terrace_site_eV": -0.52, "nearest_neighbours_A": "2 Ti at 2.66, 1 Ti at 2.67, 2 Ti at 2.83", "distance_beyond_the_edge's_row_A": 2.38, "height_over_the_edge's_row_A": -0.04, "most_displaced_atom_of_the_slab": "Ti, by 0.18 Å", "adatom's_Hirshfeld_moment_muB_along_the_top_layer's": 0.91, "change_in_the_work_function_eV": -0.03, "adatom's_rough_share_of_the_motion_along_the_path": 0.73, "atoms_around_the_adatom_A": "Ti 0.00 0.00 0.00; Ti -1.41 1.19 -1.91; Ti 1.41 1.19 -1.91; Ti 0.00 -1.20 -2.38; Ti -1.40 -2.42 -0.43; Ti 1.40 -2.42 -0.43; Ti 0.00 3.67 -1.18; Ti -2.93 -1.25 -2.34; Ti 2.93 -1.25 -2.34"}}, "clean_surface": {"work_function_eV": {"PBEsol": 4.04, "r²SCAN+rVV10": 3.88, "RPBE": 3.73}, "largest_Hirshfeld_moment_of_an_atom_muB": {"PBEsol": 0.6, "r²SCAN+rVV10": 1.8, "RPBE": 1.23}}, "free_atom": {"moment_muB": {"PBEsol": 4.0, "r²SCAN+rVV10": 4.0, "RPBE": 3.7}, "note": "Each is that method's lowest state, while the real atom has 2 unpaired electrons (by ASE's table)."}, "notes_on_the_results": {"doubts": ["For the saddle along the step's foot, the program warned in PBEsol that it couldn't confirm the electronic state as the lowest.", "The methods give the adatom unlike spins at its lowest site, with 0.0 μB in PBEsol, 1.1 μB in r²SCAN+rVV10 and 0.6 μB in RPBE."]}, "run_times": ["r²SCAN+rVV10 relaxation of a bulk metal in the DFT code (2 atoms): 12 s on 8 vCPUs (AMD EPYC).", "r²SCAN+rVV10 relaxation of a clean slab (108 atoms): 9,922 s on 16 vCPUs (AMD EPYC).", "PBEsol relaxation of a bulk metal in the DFT code (2 atoms): 9 s on 8 vCPUs (AMD EPYC).", "PBEsol relaxation of a clean slab, 2 runs (108 atoms): 1,695 to 2,604 s each on 16 vCPUs (AMD EPYC, Intel Xeon).", "search for sites and paths on the learned potential PET-MAD-S v1.6.0 (109 atoms): 724 s on 8 vCPUs (AMD EPYC).", "PBEsol single points that steer the search in the DFT code, 9 runs (109 atoms): 1,554 to 6,872 s each on 16 vCPUs (AMD EPYC, AMD EPYC 9755, Intel Xeon, Intel Xeon 6975P-C).", "search for sites and paths on the learned potential PET-MAD-S v1.6.0, corrected to the DFT points so far, 12 runs (109 atoms): 244 to 1,622 s each on 8 vCPUs (AMD EPYC, Intel Xeon).", "PBEsol points that settle a minimum, and its search for lower states, in the DFT code, 3 runs (109 atoms): 2,361 to 3,235 s each on 16 vCPUs (AMD EPYC, Intel Xeon).", "PBEsol points that settle a saddle, and its search for lower states, in the DFT code, 4 runs (109 atoms): 95 to 173 s each on one H100.", "PBEsol points that settle a saddle, and its search for lower states, in the DFT code (109 atoms): 2,771 s on 16 vCPUs (AMD EPYC).", "PBEsol single point of a clean slab, with the search for lower states, in the DFT code (108 atoms): 4,026 s on 16 vCPUs (Intel Xeon 6975P-C).", "PBEsol states of a free atom in the DFT code (1 atoms): 24 s on 8 vCPUs (AMD EPYC).", "PBEsol single points for the adatom's vibrations in the DFT code, 4 runs (109 atoms): 1,437 to 3,042 s each on 16 vCPUs (AMD EPYC, Intel Xeon).", "PBEsol single points for the adatom's vibrations in the DFT code, 2 runs (109 atoms): 53 to 66 s each on one H100.", "r²SCAN+rVV10 single point of a clean slab, with the search for lower states, in the DFT code (108 atoms): 2,130 s on 16 vCPUs (AMD EPYC).", "r²SCAN+rVV10 states of a free atom in the DFT code (1 atoms): 146 s on 8 vCPUs (AMD EPYC).", "r²SCAN+rVV10 points that settle a minimum, and its search for lower states, in the DFT code, 3 runs (109 atoms): 3,229 to 3,662 s each on 32 vCPUs (AMD EPYC, Intel Xeon).", "r²SCAN+rVV10 points that settle a saddle, and its search for lower states, in the DFT code, 13 runs (109 atoms): 114 to 519 s each on one H100.", "r²SCAN+rVV10 points that settle a saddle, and its search for lower states, in the DFT code (109 atoms): 2,287 s on 32 vCPUs (Intel Xeon).", "r²SCAN+rVV10 single points that steer the search in the DFT code, 13 runs (109 atoms): 54 to 147 s each on one H100.", "r²SCAN+rVV10 points that settle a minimum, and its search for lower states, in the DFT code, 4 runs (109 atoms): 127 to 310 s each on one H100.", "RPBE relaxation of a bulk metal in the DFT code (2 atoms): 9 s on 8 vCPUs (AMD EPYC).", "RPBE relaxation of a clean slab, 2 runs (108 atoms): 930 to 3,519 s each on 16 vCPUs (Intel Xeon).", "RPBE single point of a clean slab, with the search for lower states, in the DFT code (108 atoms): 2,625 s on 16 vCPUs (AMD EPYC 9755).", "RPBE states of a free atom in the DFT code (1 atoms): 65 s on 8 vCPUs (AMD EPYC).", "RPBE points that settle a minimum, and its search for lower states, in the DFT code, 3 runs (109 atoms): 1,561 to 3,212 s each on 16 vCPUs (AMD EPYC, Intel Xeon).", "RPBE points that settle a saddle, and its search for lower states, in the DFT code, 3 runs (109 atoms): 90 to 170 s each on one H100.", "RPBE points that settle a saddle, and its search for lower states, in the DFT code (109 atoms): 2,711 s on 16 vCPUs (Intel Xeon)."]}